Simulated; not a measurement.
{"formula": "Fe3Al2Si4", "space_group": "Cmcm", "property": "surface energy and work function", "of": {"face": "(0 0 1)", "terminations": ["Si, with Si at 0.27 Å beneath it as cut", "Al, with Fe at 0.16 Å beneath it as cut"]}, "method": {"name": "r²SCAN on a slab", "program": "dft", "known_error": "In our r²SCAN tests, work functions were 0.2 eV too low on average and up to 0.7 (37 faces of 16 crystals), and five elements' mean surface energies within 21% of measurement; compounds' are untested."}, "notes": ["The slab has no spin, so any moment that Fe would take up at the face is left out.", "The surface stress is rough: in our test on one face of a metal, it went from 0.8 to 1.9 N/m with the mesh and the thickness.", "The cut breaks 18.2 Fe–Si (2.31 to 2.40 Å), 9.1 Al–Si (2.54 Å), 9.1 Fe–Al (2.60 Å) and 4.6 Al–Al (2.60 Å) bonds per nm², for the two new faces together.", "The slab's two sides differ, so its energy and stress are their means, and any pair of numbers is in the order of the terminations.", "The slab is bare and stoichiometric. A learned potential (PET-OMat) chose its cut and starting positions, from which r²SCAN relaxed it, with its middle held. A reconstruction may have been missed, and no other thickness was tried.", "The remaining notes are on the crystal's structure and ground state.", "r²SCAN puts the magnetic metals Cr, Fe and Co too low in energy beside many of their compounds, so one that has been made can seem unstable, most of all where that element is among its competing phases."], "values": {"mean_surface_energy_J_per_m2": 2.41, "work_function_eV": [4.58, 3.94], "mean_tensile_surface_stress_averaged_over_directions_N_per_m": 2.2, "outer_atoms_move_out_from_slab_middle_A": [{"Si": -0.18}, {"Al": -0.02}]}, "structure": {"cell": {"a": 3.626, "b": 12.121, "c": 9.977}, "sites": [["Fe", "4c", 0, 0.1471, 0.25], ["Fe", "8f", 0, 0.35, 0.1258], ["Al", "8f", 0, 0.4425, 0.6097], ["Si", "4c", 0, 0.7585, 0.25], ["Si", "4c", 0, 0.9539, 0.25], ["Si", "8f", 0, 0.1809, 0.0134]], "relaxed_in": "r²SCAN", "starting_structure": "a measured one from the Crystallography Open Database", "slab": {"atoms": 36, "thickness_A": 20.0, "surface_cell": {"a": 3.63, "b": 6.33, "gamma": 73.3}}}, "ground_state": {"method": "r²SCAN", "program": "dft", "energy_above_hull_meV_per_atom": 26, "magnetic_order": "none"}, "notes_on_the_results": {"notes": ["Another cut of this face gives 2.31 J/m², as the mean of its two sides.", "Another cut of this face gives 2.31 J/m²."]}, "run_times": {"this_property": ["The learned potential PET-OMat, first guess at the structure, which DFT may not use (18 atoms): 10 s on 4 vCPUs (Intel Xeon).", "The learned potential PET-OMat, screening and relaxations of candidate slabs, 4 runs (at most 112 atoms): from 53 s (1 face) to 3.6 min (16 faces) on 16 vCPUs (AMD EPYC), summing to 7.7 min.", "r²SCAN relaxation in a fixed cell, 5 runs (cell with vacuum): from 71 s (36 atoms, 40 k-points, 4 steps) to 24 min (72 atoms, 30 k-points, 6 steps) on 16 vCPUs, summing to 67 min.", "r²SCAN single point, 10 runs: from 18 s (18 atoms, 990 k-points) to 8.4 min (72 atoms, 72 k-points, cell with vacuum) on 16 vCPUs, summing to 25 min.", "Together these used 27 vCPU-hours.", "These runs were for 5 cuts of its faces together."]}}